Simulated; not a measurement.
{"formula": "CrFe5Pt6", "space_group": "Cmmm", "property": "magnetic ground state among collinear orders", "method": {"name": "r²SCAN", "program": "dft", "known_error": "On metals of V to Ni other than oxides and halides in our tests, it told rightly whether a magnet has a net moment or is an antiferromagnet in 82 of 96, made strong magnets' net moments 14% too large on average, and gave moments to 13 of 22 that have no magnetic order. Its competing phases and elements may have used any of our builds. Put on one zero, their energies agreed within 0.13 meV per atom in nine of ten, but about one magnetic run in fifty ended in another state."}, "notes": ["The moments are spins alone, and a site's is that within a sphere whose radius is about 0.4 of its atom's shortest bond.", "A label such as Fe1 counts that element's sites, in the structure's order.", "The values with spin–orbit coupling rest on a further run, with no atom moved and the spins started along c. All the others leave it out.", "Moments that are too large can reverse the polarisation's sign, as they do in iron.", "r²SCAN puts the magnetic metals Cr, Fe and Co too low in energy beside many of their compounds, so one that has been made can seem unstable, most of all where that element is among its competing phases.", "In our tests r²SCAN made most magnetic metals' net moments too large, a few by over half. A weak moment can be several times too large, and even a large one may not be real."], "caution": "Some of these results are doubtful; see the notes after them.", "values": {"magnetic_order": "ferrimagnetic", "kind_of_order_is_decided_in_this_method": true, "net_moment_μB_per_formula_unit": 14.34, "magnetisation_T": 1.0, "site_moments_μB": {"Cr": -3.14, "Fe1": 3.3, "Fe2": 3.28, "Fe3": 3.27, "Pt1": 0.31, "Pt2": 0.32}, "spin_polarisation_at_fermi_level_percent": -56, "with_spin_orbit": {"sizes_of_spin_moments_μB": {"Cr": 3.13, "Fe": 3.27, "Pt": 0.32}, "net_spin_moment_μB_per_formula_unit": 14.28}, "without_it_on_the_same_k_points": {"sizes_of_spin_moments_μB": {"Cr": 3.15, "Fe": 3.28, "Pt": 0.32}, "net_spin_moment_μB_per_formula_unit": 14.3}, "list_of_orders": [{"order": "the ground state's order (spins opposed in none of the Fe2–Fe2 pairs at 2.61 Å, all of the Cr–Fe2 pairs at 2.83 Å and all of the Cr–Fe1 pairs at 3.71 Å)", "energy_meV_per_magnetic_atom": -89}, {"order": "spins opposed in none of the Fe2–Fe2 pairs at 2.61 Å, all of the Cr–Fe2 pairs at 2.83 Å and half of the Cr–Fe1 pairs at 3.71 Å", "energy_meV_per_magnetic_atom": -56}, {"order": "spins opposed in half of the Fe2–Fe2 pairs at 2.61 Å, half of the Cr–Fe2 pairs at 2.83 Å and none of the Cr–Fe1 pairs at 3.71 Å", "energy_meV_per_magnetic_atom": -44}, {"order": "spins opposed in all of the Fe2–Fe2 pairs at 2.61 Å, all of the Cr–Fe2 pairs at 2.83 Å and none of the Cr–Fe1 pairs at 3.71 Å", "energy_meV_per_magnetic_atom": -2.0}, {"order": "parallel spins", "energy_meV_per_magnetic_atom": 0}]}, "structure": {"cell": {"a": 3.856, "b": 11.605, "c": 7.503}, "sites": [["Cr", "2a", 0, 0, 0], ["Fe", "2d", 0, 0, 0.5], ["Fe", "4i", 0, 0.3321, 0], ["Fe", "4j", 0, 0.3308, 0.5], ["Pt", "4l", 0, 0.5, 0.2518], ["Pt", "8n", 0, 0.1666, 0.2491]], "relaxed_in": "r²SCAN", "starting_structure": "a calculated one from the Alexandria database"}, "ground_state": {"method": "r²SCAN", "program": "dft", "energy_above_hull_meV_per_atom": 8}, "notes_on_the_results": {"notes": ["By their coarse meshes of k-points, the list's energies can be several meV off.", "The polarisation is averaged over about 0.1 eV, and is negative since it favours the minority spin.", "Spins are parallel out to 2.71 Å, and opposed in all of the Cr–Fe2 pairs at 2.74 Å and in none of the Fe1–Fe3 pairs at 2.75 Å.", "This is the lowest state found from 44 collinear starts. The list's distances and energies, per Cr or Fe atom, are from rougher runs with fewer k-points, on the structure relaxed from parallel spins. With the two compared states relaxed and with the full k-points, this state lies 108 meV per Cr or Fe atom below parallel spins. The list leaves out further states, from −36 up."]}}